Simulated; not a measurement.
{"formula": "CdSiAs2", "space_group": "I-42d", "property": "relaxed structure and ground state", "method": {"name": "BLYP", "program": "dft", "in_general": "The crystal is relaxed with density functional theory in a plane-wave PAW code, using BLYP, a GGA functional, with spin. DFT starts from a learned potential's guess (PET-MAD or PET-OMat) where that lies near the starting structure, and from the starting structure too where the guess goes far. A few collinear magnetic orders are tried wherever a moment survives, and the relaxation keeps the starting symmetry unless such an order lowers it. All this is at 0 K, for perfectly ordered crystals, without zero-point energy, spin–orbit coupling, a Hubbard U or long-range dispersion forces."}, "structure": {"cell": {"a": 6.082, "c": 11.342}, "sites": [["Cd", "4a", 0, 0, 0], ["Si", "4b", 0, 0, 0.5], ["As", "8d", 0.2898, 0.25, 0.125]], "relaxed_in": "BLYP", "starting_structure": "a calculated one from the Materials Project", "before_relaxation": {"space_group": "I-42d", "cell": {"a": 5.915, "c": 10.983}, "sites": [["Cd", "4a", 0, 0, 0], ["Si", "4b", 0, 0, 0.5], ["As", "8d", 0.2907, 0.25, 0.125]]}}, "values": {"volume_Å3_per_atom": 26.22, "density_g_per_cm3": 4.6, "formation_energy_eV_per_atom": -0.126, "band_gap_eV": 0.0, "magnetic_order": "none"}, "notes_on_the_results": {"notes": ["Relaxed CdSiAs₂: space group I-42d, 8 atoms in the primitive cell, 26.22 Å³ per atom, 4.60 g/cm³", "Neighbours: Cd has 4 As at 2.73 Å [CdAs₄ tetrahedron, angles 106 to 117°]. Si has 4 As at 2.44 Å [SiAs₄ tetrahedron]. As has 2 Si at 2.44 Å (117° apart) and 2 Cd at 2.73 Å.", "Formation energy: −0.126 eV per atom, from hcp Cd (space group P6_3/mmc), Si (space group Fd-3m) and grey As (space group R-3m).", "Magnetism: no moments survive from a start with parallel spins.", "Band gap (BLYP): none, or under 0.05 eV, as the valence and conduction bands touch or nearly do. They are at most 0.01 eV apart, and the search goes no further. The density of states at the Fermi level, averaged over about 0.1 eV, is under 0.02 per eV per atom."]}, "run_times": {"this_calculation": ["BLYP single point, 4 runs (8 atoms): from 7 s (147 k-points, light settings) to 16 s (432 k-points) on 4 vCPUs (AMD EPYC), summing to 41 s.", "BLYP relaxation, 2 runs (8 atoms): 12 s (200 k-points, 2 steps) and 16 s (5×5×5 k-mesh, 6 steps) on 4 vCPUs (AMD EPYC).", "BLYP single point with band energies, 4 runs (8 atoms, 245 k-points): from 11 s (bands at 15 k-points) to 25 s (bands at 112 k-points) on 4 vCPUs (AMD EPYC), summing to 62 s.", "BLYP single point with band energies (8 atoms, 245 k-points, bands at 337 k-points): 15 s on 16 vCPUs (AMD EPYC).", "Together these used 13 vCPU-minutes."]}}